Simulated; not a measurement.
{"formula": "In2O3", "crystal": "In2O3", "space_group": "Ia-3", "property": "how much a point defect lowers the lattice thermal conductivity", "of": {"defect": "Re on In's site", "site": "24d (0.2838, 0, 0.25)", "charge": 2, "unpaired_electrons": 2, "guest's_distance_from_that_site_in_r²SCAN_Å": 0.02, "masses_amu": {"Re": 186.2, "In": 114.8}, "1e20_per_cm3_as_percent_of_the_atoms": 0.13}, "series": ["Defects on In's site in In2O3, at a charge of +2, as scatterers of heat", "Re on In's site in In2O3, at each charge, as a scatterer of heat", "Re on In's site in different crystals, at a charge of +2, as a scatterer of heat"], "method": {"programs": "VASP 6.6.1 for the forces, phono3py 4.13 for three-phonon scattering and the Boltzmann equation, FourPhonon 1.3 for four-phonon scattering, and our own scripts for the sum over the three lowest branches, isotope scattering (by Tamura's formula), relaxations, force constants and T-matrix", "steps": ["The defect's spin and starting structure were taken from a separate search of ours in VASP, among several structures.", "It was relaxed in r²SCAN in supercells of 80 and 160 sites, and from r²SCAN's structure in HSE06 and in PBEsol in 80, each at that method's own lattice constants, in a uniform background charge, with its spin held. Its distances and stretching constants are given for the large supercell in r²SCAN, and for the small one in the other two. ", "In each of those, force constants were calculated for the guest and its first neighbours, and for any far-moved or spin-bearing atoms and their neighbours, by moves of ±0.02 Å, with symmetry used for equivalent atoms. In r²SCAN's small supercell that was done for the nearest 13 atoms, out to about the second neighbours, and every method takes the outer ones' part from there. HSE06 and PBEsol take the change from the small supercell to the large one from r²SCAN. Further out, to about 9 Å, the change in the force constants comes from the defect's strain and the pure crystal's third-order constants.", "Each phonon's rate of scattering is the T-matrix's, which holds to all orders for one defect in an endless crystal (after Mingo and others, 2010). It's averaged over the defect's orientations, multiplied by the concentration, and added to the phonon's other rates. A rate that is given for a frequency is a weighted mean over the phonons within about 12% of it, each scaled to it as the fourth power (or within about 20% and as the square, for the pure crystal's). So near a sharp resonance it can be far from the rate at that very frequency. Mass and bonds interfere, so their separate parts don't add up to the whole. A resonance here is a frequency at which one scattering channel's phase shift rises through an odd multiple of π/2, where that channel scatters as strongly as it can. It may be sharp or very broad, and is counted only if the shift goes on by at least 0.1π before it falls back. The shifts are found with the crystal's spectrum smoothed over about 0.2% of its highest frequency, so a resonance that needs a sharper feature of that spectrum, such as a flat band's edge, isn't counted. In 200 tests on coarser grids of frequencies and wavevectors, 96% gave the same result within 3%. In the others the lowest resonance moved by up to 60%, or was found on only one grid.", "The pure crystal was relaxed in each method, at 0 K and with no thermal expansion. HSE06's was relaxed in r²SCAN with the hybrid's change in the forces and stress added, as found in a supercell of 80 atoms.", "Its harmonic force constants come from moving each atom by ±0.02 Å, in r²SCAN in a supercell of 160 atoms. HSE06's and PBEsol's are those, plus the method's own difference from r²SCAN in 80 atoms. Each supercell has one k-point, away from Γ, and a cutoff of 420 eV. The dipoles' long-range part has VASP's Born charges in PBEsol, and the electronic permittivity in r²SCAN from our DFT code. It's multiplied by 1.06 in HSE06 and 0.88 in PBEsol, as fitted to their distant force constants.", "Its third- and fourth-order constants were fitted to the forces in small, randomly shaken supercells, in r²SCAN and in PBEsol. HSE06 has no fit of its own. It takes r²SCAN's, with the third order multiplied by 1.03, the ratio of the two methods' cubic forces in one shaken supercell.", "The conductivity is the lattice's alone, with three-phonon, four-phonon and natural isotope scattering, and is a mean over directions unless one is named. Relaxation times were summed over a mesh of 343 wavevectors, except in the three lowest branches, which our own script summed over 6,000 distinct ones that crowd towards Γ. There the three- and four-phonon rates are interpolated, with the three-phonon ones near Γ calculated on meshes two and four times as fine. For longer waves than were calculated, both are taken to fall as the square of the frequency. What the full solution of the Boltzmann equation adds to the relaxation times' result was taken from a mesh of 125 wavevectors, and the tunnelling between branches was added."], "known_error": "This method missed our pass mark against measurements at 300 K. For 11 impurities that give few free carriers, r²SCAN's added thermal resistivity is typically off by a factor of 1.6, either way, where the mark was 1.5. The worst three are off by 2.5 to 3, and the conductivity itself typically by 22%. Of 21 pairs of their samples that differ clearly, 15 are in the right order. A twelfth impurity gave no result. No oxide is in that check. It's much worse for dopants that give free carriers. For five in Si, 3C-SiC and GaN, the measured added resistivity is typically four times r²SCAN's, and can be far more, probably because the carriers' own scattering is left out. So these values aren't those of a crystal with that many free carriers. The change in the force constants is cut off beyond the nearest atoms, in every method alike. Against r²SCAN's own forces for a frozen sound wave, on ten dopants, that put the bonds' part of the scattering off by about 10% in the middle of the acoustic band, and by a typical factor of 1.5 (2.7 at worst) at the lowest frequencies tested, either way. Against published calculations of 12 defects, r²SCAN's added resistivity is within 40% for nine. For three shallow dopants it's about two to four times smaller than theirs, which we haven't explained."}, "results": {"r²SCAN": {"mean_conductivity_at_300_K_without_free_carriers_W_per_m_K": {"pure": 12.9, "1e17 per cm³": 12.9, "1e18 per cm³": 12.9, "1e19 per cm³": 12.7, "1e20 per cm³": 11.6, "1e21 per cm³": 7.76}, "defects_per_cm3_that_lower_it_by": {"a tenth": 1e+20, "half": "over 1e21"}, "with_1e20_defects_per_cm3": {"fall_at_300_K_percent": 9.9, "added_thermal_resistivity_at_300_K_m_K_per_kW": 8.5, "conductivity_at_300_K_with_part_of_the_scattering_W_per_m_K": {"the change of mass alone": 12.2, "the change of the bonds alone": 11.9}, "other_conductivities_W_per_m_K": {"at 200 K": {"pure": 22.4, "with_defects": 18.8}, "at 400 K": {"pure": 9.29, "with_defects": 8.64}, "at 600 K": {"pure": 6.12, "with_defects": 5.86}, "with boundaries that limit free paths to 20 nm, at 300 K": {"pure": 3.85, "with_defects": 3.52}, "with boundaries that limit free paths to 100 nm, at 300 K": {"pure": 6.41, "with_defects": 5.71}, "with boundaries that limit free paths to 1000 nm, at 300 K": {"pure": 10.1, "with_defects": 9.02}}, "below_which_half_of_the_heat_is_carried_by_relaxation_times_at_300_K": {"frequency_THz": {"pure": 1.6}, "free_path_nm": {"pure": 140}}, "mean_scattering_rates_of_phonons_at_300_K_per_ns": {"0.5 THz": {"by_the_defects": 0.022, "by_their_mass_alone": 0.0062, "by_their_bonds_alone": 0.015, "in_the_pure_crystal": 4.0}, "1 THz": {"by_the_defects": 0.36, "by_their_mass_alone": 0.11, "by_their_bonds_alone": 0.26, "in_the_pure_crystal": 14}, "1.5 THz": {"by_the_defects": 2.0, "by_their_mass_alone": 0.68, "by_their_bonds_alone": 1.4, "in_the_pure_crystal": 30}, "2 THz": {"by_the_defects": 7.9, "by_their_mass_alone": 3.1, "by_their_bonds_alone": 5.2, "in_the_pure_crystal": 52}, "3 THz": {"by_the_defects": 44, "by_their_mass_alone": 22, "by_their_bonds_alone": 37, "in_the_pure_crystal": 110}, "4 THz": {"by_the_defects": 55, "by_their_mass_alone": 25, "by_their_bonds_alone": 50, "in_the_pure_crystal": 190}}}, "lowest_resonance": "none up to 4.8 THz, below which over 90% of the pure crystal's heat is carried", "the_guest's_neighbours": [{"to": "2 O", "distance_Å": 1.94, "stretching_constant_eV_per_Å2": 11.6}, {"to": "2 O", "distance_Å": 1.95, "stretching_constant_eV_per_Å2": 10.5}, {"to": "2 O", "distance_Å": 2.12, "stretching_constant_eV_per_Å2": 4.5}], "In's_neighbours_in_the_pure_crystal": [{"to": "2 O", "distance_Å": 2.14, "stretching_constant_eV_per_Å2": 6.1}, {"to": "2 O", "distance_Å": 2.21, "stretching_constant_eV_per_Å2": 3.6}, {"to": "2 O", "distance_Å": 2.23, "stretching_constant_eV_per_Å2": 3.3}], "principal_stiffnesses_against_moving_that_atom_alone_eV_per_Å2": {"Re": [29.7, 35.7, 37.9], "In in the pure crystal": [12.9, 16.6, 19.3]}}, "HSE06": {"mean_conductivity_at_300_K_without_free_carriers_W_per_m_K": {"pure": 12.3, "1e17 per cm³": 12.3, "1e18 per cm³": 12.3, "1e19 per cm³": 12.1, "1e20 per cm³": 11.1, "1e21 per cm³": 7.43}, "defects_per_cm3_that_lower_it_by": {"a tenth": 1e+20, "half": "over 1e21"}, "with_1e20_defects_per_cm3": {"fall_at_300_K_percent": 10, "added_thermal_resistivity_at_300_K_m_K_per_kW": 9.0, "conductivity_at_300_K_with_part_of_the_scattering_W_per_m_K": {"the change of mass alone": 11.7, "the change of the bonds alone": 11.3}, "other_conductivities_W_per_m_K": {"at 200 K": {"pure": 21.1, "with_defects": 17.7}, "at 400 K": {"pure": 8.93, "with_defects": 8.29}, "at 600 K": {"pure": 5.99, "with_defects": 5.72}, "with boundaries that limit free paths to 20 nm, at 300 K": {"pure": 3.85, "with_defects": 3.5}, "with boundaries that limit free paths to 100 nm, at 300 K": {"pure": 6.29, "with_defects": 5.58}, "with boundaries that limit free paths to 1000 nm, at 300 K": {"pure": 9.77, "with_defects": 8.67}}, "below_which_half_of_the_heat_is_carried_by_relaxation_times_at_300_K": {"frequency_THz": {"pure": 1.6}, "free_path_nm": {"pure": 130}}, "mean_scattering_rates_of_phonons_at_300_K_per_ns": {"0.5 THz": {"by_the_defects": 0.022, "by_their_mass_alone": 0.0058, "by_their_bonds_alone": 0.016, "in_the_pure_crystal": 4.2}, "1 THz": {"by_the_defects": 0.37, "by_their_mass_alone": 0.1, "by_their_bonds_alone": 0.27, "in_the_pure_crystal": 14}, "1.5 THz": {"by_the_defects": 2.0, "by_their_mass_alone": 0.63, "by_their_bonds_alone": 1.4, "in_the_pure_crystal": 32}, "2 THz": {"by_the_defects": 7.9, "by_their_mass_alone": 2.9, "by_their_bonds_alone": 5.2, "in_the_pure_crystal": 55}, "3 THz": {"by_the_defects": 54, "by_their_mass_alone": 22, "by_their_bonds_alone": 46, "in_the_pure_crystal": 120}, "4 THz": {"by_the_defects": 63, "by_their_mass_alone": 25, "by_their_bonds_alone": 58, "in_the_pure_crystal": 210}}}, "lowest_resonance": "none up to 4.9 THz, below which over 90% of the pure crystal's heat is carried", "the_guest's_neighbours": [{"to": "2 O", "distance_Å": 1.94, "stretching_constant_eV_per_Å2": 11.8}, {"to": "2 O", "distance_Å": 1.94, "stretching_constant_eV_per_Å2": 10.5}, {"to": "2 O", "distance_Å": 2.11, "stretching_constant_eV_per_Å2": 4.5}], "In's_neighbours_in_the_pure_crystal": [{"to": "2 O", "distance_Å": 2.13, "stretching_constant_eV_per_Å2": 5.9}, {"to": "2 O", "distance_Å": 2.21, "stretching_constant_eV_per_Å2": 3.4}, {"to": "2 O", "distance_Å": 2.22, "stretching_constant_eV_per_Å2": 3.3}], "principal_stiffnesses_against_moving_that_atom_alone_eV_per_Å2": {"Re": [30.3, 37.4, 40.3], "In in the pure crystal": [12.9, 16.7, 19.6]}}, "PBEsol": {"mean_conductivity_at_300_K_without_free_carriers_W_per_m_K": {"pure": 12.2, "1e17 per cm³": 12.2, "1e18 per cm³": 12.2, "1e19 per cm³": 12.0, "1e20 per cm³": 10.9, "1e21 per cm³": 7.14}, "defects_per_cm3_that_lower_it_by": {"a tenth": 8.9e+19, "half": "over 1e21"}, "with_1e20_defects_per_cm3": {"fall_at_300_K_percent": 11, "added_thermal_resistivity_at_300_K_m_K_per_kW": 10, "conductivity_at_300_K_with_part_of_the_scattering_W_per_m_K": {"the change of mass alone": 11.6, "the change of the bonds alone": 11.2}, "other_conductivities_W_per_m_K": {"at 200 K": {"pure": 21.1, "with_defects": 17.4}, "at 400 K": {"pure": 8.81, "with_defects": 8.12}, "at 600 K": {"pure": 5.85, "with_defects": 5.56}, "with boundaries that limit free paths to 20 nm, at 300 K": {"pure": 3.67, "with_defects": 3.31}, "with boundaries that limit free paths to 100 nm, at 300 K": {"pure": 6.1, "with_defects": 5.36}, "with boundaries that limit free paths to 1000 nm, at 300 K": {"pure": 9.62, "with_defects": 8.44}}, "below_which_half_of_the_heat_is_carried_by_relaxation_times_at_300_K": {"frequency_THz": {"pure": 1.5}, "free_path_nm": {"pure": 130}}, "mean_scattering_rates_of_phonons_at_300_K_per_ns": {"0.5 THz": {"by_the_defects": 0.028, "by_their_mass_alone": 0.0068, "by_their_bonds_alone": 0.021, "in_the_pure_crystal": 4.2}, "1 THz": {"by_the_defects": 0.47, "by_their_mass_alone": 0.12, "by_their_bonds_alone": 0.35, "in_the_pure_crystal": 14}, "1.5 THz": {"by_the_defects": 2.6, "by_their_mass_alone": 0.77, "by_their_bonds_alone": 1.9, "in_the_pure_crystal": 31}, "2 THz": {"by_the_defects": 11, "by_their_mass_alone": 3.7, "by_their_bonds_alone": 7.7, "in_the_pure_crystal": 56}, "3 THz": {"by_the_defects": 60, "by_their_mass_alone": 23, "by_their_bonds_alone": 52, "in_the_pure_crystal": 120}, "4 THz": {"by_the_defects": 64, "by_their_mass_alone": 24, "by_their_bonds_alone": 59, "in_the_pure_crystal": 190}}}, "lowest_resonance": "none up to 4.6 THz, below which over 90% of the pure crystal's heat is carried", "the_guest's_neighbours": [{"to": "2 O", "distance_Å": 1.94, "stretching_constant_eV_per_Å2": 11.5}, {"to": "2 O", "distance_Å": 1.95, "stretching_constant_eV_per_Å2": 10.4}, {"to": "2 O", "distance_Å": 2.1, "stretching_constant_eV_per_Å2": 4.5}], "In's_neighbours_in_the_pure_crystal": [{"to": "2 O", "distance_Å": 2.14, "stretching_constant_eV_per_Å2": 5.8}, {"to": "2 O", "distance_Å": 2.21, "stretching_constant_eV_per_Å2": 3.5}, {"to": "2 O", "distance_Å": 2.23, "stretching_constant_eV_per_Å2": 3.3}], "principal_stiffnesses_against_moving_that_atom_alone_eV_per_Å2": {"Re": [29.0, 35.4, 37.4], "In in the pure crystal": [12.3, 15.7, 18.3]}}}, "agreement": "At 300 K, 1e20 of these defects per cm³ lower the mean conductivity by 9.9% in r²SCAN, 10% in HSE06 and 11% in PBEsol. So the methods agree closely on the added resistivity, whose largest value is 1.18 times the smallest. Beside that of the In that it replaces, the guest's mean stiffness is 112% higher in r²SCAN, 119% higher in HSE06 and 120% higher in PBEsol. In every method the change of the bonds alone scatters more than that of mass. None of them has a resonance in the range that was searched.", "structure": {"host": {"cell_in_Å": {"r²SCAN": {"a": 10.176}, "HSE06": {"a": 10.151}, "PBEsol": {"a": 10.17}}, "sites_in_r²SCAN": [["In", "8a", 0.0, 0.0, 0.0], ["In", "24d", 0.2838, 0.0, 0.25], ["O", "48e", 0.0954, 0.1402, 0.6321]], "starting_structure": "a measured one from the Crystallography Open Database"}, "the_guest's_place_in_r²SCAN_as_fractions_of_the_cell": [0.282, 0.0, 0.25], "nearby_atoms_in_r²SCAN_in_Å_from_the_guest_with_x_along_a_and_y_in_the_plane_of_a_and_b": [["Re", 0.0, 0.0, 0.0], ["O", 0.64, 1.18, -1.4], ["O", 0.64, -1.18, 1.4], ["O", -1.41, 0.89, 1.02], ["O", -1.41, -0.89, -1.02], ["O", 1.2, -1.34, -1.13], ["O", 1.2, 1.34, 1.13], ["In", -0.31, 2.21, 2.56], ["In", -0.31, -2.21, -2.57], ["In", 2.25, -0.02, -2.56], ["In", 2.25, 2.55, -0.32], ["In", 2.25, -2.55, 0.32], ["In", 2.25, 0.02, 2.56]]}, "notes": {"on all the methods": ["These values are for this defect alone, spread at random, with no clusters or precipitates. The higher concentrations may be far more than the crystal can dissolve.", "A charged defect comes with free carriers or with other defects that balance its charge, and their own scattering is left out, as is any heat that carriers conduct. For a shallow dopant, the free carriers can scatter more than the dopant does.", "The charge's pull on the ions is included only within the supercell. In 16 tests in r²SCAN, carrying it on to 11 Å by Coulomb's law typically raised the added resistivity by about 10% (from −4 to +21%), so it's probably a little low here, unless other charges screen that pull. The rates at the lowest frequencies typically rose by half, and at most nearly threefold, while some others fell. In 56 more tests it moved the lowest resonance by over 10% in about a tenth, and at most by a factor of two.", "Scattering by the defect's spin, or by its hopping between equivalent distortions, is left out.", "Spin–orbit coupling is left out.", "In r²SCAN, the added resistivity at 1e20 per cm³ changes by 3% without the finest mesh of wavevectors, by relaxation times, and by 9.2% if the second neighbours' own force constants come from the strain alone.", "The pure crystal's own force constants and scattering rates were calculated once beforehand, in 3,267 core-hours, which the runs below leave out.", "VASP prints its BRMIX warning once in a charged cell's first, rough run, since that starts from neutral atoms' density. That one is harmless."]}, "run_times": ["r²SCAN relaxation in VASP, 2 runs (80 to 160 atoms): 928 to 4,946 s each on 32 vCPUs (AMD EPYC).", "r²SCAN force constants in VASP, 8 runs (80 to 160 atoms): 1,423 to 14,436 s each on 32 vCPUs (AMD EPYC, Intel Xeon).", "the change in the force constants, and the supercell's stability, 4 runs: 2 to 3 s each on 4 vCPUs (AMD EPYC, Intel Xeon).", "the T-matrix, and the Boltzmann equation in phono3py, 3 runs: 258 to 496 s each on 16 vCPUs (AMD EPYC, Intel Xeon).", "the scattering's phase shifts, for any resonances, 3 runs: 76 to 137 s each on 16 vCPUs (AMD EPYC).", "HSE06 relaxation in VASP (80 atoms): 20,634 s on 32 vCPUs (AMD EPYC).", "HSE06 single point, with the orbitals' phases, in VASP (80 atoms): 10,079 s on 32 vCPUs (Intel Xeon).", "HSE06 force constants in VASP, 4 runs (80 atoms): 5,519 to 26,400 s each on 32 vCPUs (AMD EPYC, Intel Xeon).", "PBEsol relaxation in VASP (80 atoms): 449 s on 16 vCPUs (Intel Xeon).", "PBEsol force constants in VASP, 2 runs (80 atoms): 770 to 2,350 s each on 16 vCPUs (AMD EPYC)."]}